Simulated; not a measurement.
{"molecule": "Ti(CF3)(OMe)3", "what": "How trimethoxo(trifluoromethyl)titanium ionises, takes up an electron and breaks into ions, in the gas", "formula": "C4H9F3O3Ti", "ligands": {"CF3": "trifluoromethyl", "OMe": "methoxo"}, "about": "Each species is calculated as one molecule in vacuum, in its lowest form found. Molecules are chosen to fill series, and some have never been made.", "series": ["The ions of M(CF3)(OMe)3, in the gas", "The ions of Ti(OMe)3X, in the gas", "The ions of Ti(CF3)₄₋ₙ(OMe)ₙ, in the gas", "Ions by the loss of CF3 from M(CF3)(OMe)3, in the gas", "Ions by the loss of X from Ti(OMe)3X, in the gas", "Ions by the loss of OMe from M(CF3)(OMe)3, in the gas", "Ions by the loss of OMe from Ti(OMe)3X, in the gas"], "method": {"program": "PySCF 2.15.1, with density fitting. Our own code converges most of its orbitals, by direct minimisation, moves the atoms, and does some of its sums in a faster order.", "structures": "Relaxed in ωB97X-D3(BJ) and def2-TZVP (def2-SVP on C and H past 12 atoms), with core potentials beyond Kr, and with diffuse s and p functions for an anion. Differences of its forces gave the harmonic vibrations. Hirshfeld's charges and spins rest on spherical, spin-restricted Hartree–Fock atoms in their ground configurations, with fractional fillings.", "search": "A neutral's shapes, conformers and spins were searched with the learned potential OrbMol-v2, and then with DFT. Each ion was relaxed in its likely spins, first in def2-SVP, from the neutral's structure, from forms that the potential proposed and, with up to 8 atoms, from stretched and bent ones. It's the lowest form that any start reached, even if its bonds changed. Other isomers weren't searched for, and may lie lower.", "energies": "Differences of single points on those structures, with all electrons and scalar relativity (X2C), in x2c-TZVPPall with diffuse s, p and d functions (on H, x2c-TZVPall with a diffuse s). Each electronic state is the lowest found in ωB97X-D3(BJ), and the other methods start from it. Open shells are unrestricted, and so is a singlet where that was found to lower it. The main method is ωB97M-V, whose VV10 term is added after convergence, and B2GP-PLYP is a double hybrid. Each species has the spin that is lowest in ωB97M-V, unless all three other functionals put another lower. PBE0, and r²SCAN more so, tend to spread a hole or an extra electron too widely, which makes such ions too stable. An anion counts only if it holds its electron, in ωB97M-V and at its own structure, since the energy of one that doesn't depends on the basis.", "shared_terms": "Every method's value includes the same spin–orbit shift, from two-component X2C with Boettger's screening, in a split-valence basis, with 30% exact and 70% non-collinear Slater exchange, whose spin part is scaled where a transition metal's spin would otherwise change. In tests that scaling itself lowered a state by up to 0.14 eV (2% of an ionisation energy), and which states had it isn't recorded. The shift can also miss much of a degenerate level's lowering, which matters most in small radicals of heavy metals. Adiabatic values and thresholds are for 0 K, with the same unscaled zero-point energies. Vertical ones have none. An affinity is positive where the anion lies below the neutral.", "neutrals_whose_search_was_refined_in_PBE0-D3(BJ)_in_dft": ["Ti(CF3)(OMe)3", "Ti(OMe)3", "CF3", "Ti(CF3)(OMe)2", "OCH3"]}, "checks_against_measurements": ["On 24 measured vertical ionisation energies of transition metals' compounds (d⁰ and d¹⁰ halides and oxides, metallocenes and two carbonyls), ωB97M-V is off by a mean of 0.22 eV (2.3%), which passes the limit of 5% that was set beforehand, as do its trends. It had no case like this one, so this counts as unchecked.", "On 23 measured adiabatic ionisation energies of transition metals' compounds (small oxides, carbonyls, Cp compounds and three monofluorides), ωB97M-V is off by a mean of 0.22 eV (2.9%), which passes the limit of 5% that was set beforehand, as do its trends. It had no case like this one, so this counts as unchecked.", "On 36 measured adiabatic electron affinities of transition metals' compounds (mostly oxides and carbonyls, with only two halides), ωB97M-V is off by a mean of 0.20 eV (9.8%), which passes the limit of 12% that was set beforehand, as do its trends. It had no case like this one, so this counts as unchecked.", "On 14 measured vertical detachment energies (two thirds of them of metal halides' closed-shell anions), ωB97M-V is off by a mean of 0.13 eV (2.7%), but that is too few to judge. It gave no value for 1 more. Its mean signed error is -2.0%, and its largest is 0.22 eV. Its differences between related molecules are 17% off, and 5 of the 5 that are clearly not zero have the right sign. The other methods' mean errors are PBE0-D3(BJ) 11.1% on 14, r²SCAN-D4 15.0% on 14, B2GP-PLYP-D3(BJ) 5.4% on 14, CCSD(T) 1.2% on 14.", "On 16 measured thresholds of dissociative ionisation (of halomethanes, three hydrides and three carbonyls), ωB97M-V is off by a mean of 0.25 eV (2.1%), which passes the limit of 3% that was set beforehand, as do its trends. It had no case like this one, so this counts as unchecked.", "Vertical affinities and the other thresholds have no check of their own."], "check_of_the_search": "120 of these molecules, of up to 25 atoms, were drawn at random and calculated again from other starts, with twice the search. Of 63 main-group ones, 59 kept their ionisation energies and adiabatic affinity within 0.05 eV (about 0.5% of an ionisation energy), and in 1 a value changed by over 0.2 eV or only one search found the ion. Of 57 with a transition metal, 54 kept their ionisation energies and adiabatic affinity within 0.05 eV (about 0.5% of an ionisation energy), and in none a value changed by over 0.2 eV or only one search found the ion.", "check_in_a_second_code": "Psi4 1.11 repeated ωB97M-V's single points for 56 small molecules drawn at random, from its own first guess and with no search for the electronic state. Of 99 adiabatic ionisation energies and affinities, 88 agree within 0.02 eV (about 0.2% of an ionisation energy, or 1% of an affinity), and 9 differ by over 0.1 eV. In 8 of those Psi4's total energies are the higher, as they would be if it stopped in a higher state. The median difference is 0.3 meV. ", "doubts": ["For 53 smaller compounds of Ti(IV), ωB97M-V's adiabatic affinities were a median 0.24 eV (14%) above CCSD(T)'s, its covalent bond energies 0.31 eV (8%) below, and its thresholds of attachment 0.37 eV (15%) below. The double hybrid's medians were within about 0.1 eV.", "Some of these results are doubtful; see the notes after them."], "ionisation": {"vertical_ionisation_energy": {"eV": {"ωB97M-V": 10.11, "PBE0-D3(BJ)": 9.8, "r²SCAN-D4": 9.31, "B2GP-PLYP-D3(BJ)": 9.9}, "agreement": "They agree on its sign, and span 0.80 eV (8% of ωB97M-V's).", "of_which_eV": {"spin–orbit": 0.0}}, "adiabatic_ionisation_energy": {"eV": {"ωB97M-V": 8.89, "PBE0-D3(BJ)": 8.64, "r²SCAN-D4": 8.54, "B2GP-PLYP-D3(BJ)": 8.69}, "agreement": "They agree on its sign, and span 0.35 eV (4% of ωB97M-V's).", "of_which_eV": {"zero-point": 0.02, "spin–orbit": 0.0}}, "the_ion's_relaxation_from_the_neutral's_structure_in_ωB97M-V_eV": -1.24, "the_orbital_that_is_emptied_in_ωB97M-V": {"percent_on": {"F 2p": 37, "C 2p": 23, "Ti 3d": 17, "C 2s": 12, "beyond the free atoms' filled and partly filled shells": 5}, "rms_radius_Å": 1.5, "without_that_electron_it_is_a": "doublet"}}, "attachment": {"vertical_electron_affinity": {"eV": {"ωB97M-V": 0.05, "PBE0-D3(BJ)": -0.02, "r²SCAN-D4": -0.03, "B2GP-PLYP-D3(BJ)": -0.27}, "agreement": "They leave its sign open, as one is within 0.05 eV of zero, and span 0.32 eV.", "of_which_eV": {"spin–orbit": 0.01}}, "adiabatic_electron_affinity": {"eV": {"ωB97M-V": 1.21, "PBE0-D3(BJ)": 1.0, "r²SCAN-D4": 0.72, "B2GP-PLYP-D3(BJ)": 0.85}, "agreement": "They agree on its sign, and span 0.49 eV (40% of ωB97M-V's).", "of_which_eV": {"zero-point": 0.12, "spin–orbit": 0.0}}, "anion's_vertical_detachment_energy": {"eV": {"ωB97M-V": 2.1, "PBE0-D3(BJ)": 1.88, "r²SCAN-D4": 1.46, "B2GP-PLYP-D3(BJ)": 1.72}, "agreement": "They agree on its sign, and span 0.64 eV (30% of ωB97M-V's).", "of_which_eV": {"spin–orbit": 0.0}}, "the_ion's_relaxation_from_the_neutral's_structure_in_ωB97M-V_eV": -1.05, "the_extra_electron's_orbital_in_the_relaxed_anion_in_ωB97M-V": {"percent_on": {"Ti 3d": 83, "O 2p": 6, "beyond the free atoms' filled and partly filled shells": 8}, "rms_radius_Å": 1.2, "without_that_electron_it_is_a": "singlet"}}, "breaking": {"a_threshold_is": "The least energy that an electron has to bring, for two parts at rest in their lowest forms. An ion can appear later than that, since no barrier or rate of breaking is calculated, and attachment happens only at the molecule's resonances, which aren't calculated either. A negative threshold means that the step gives out energy. To break a bond into neutrals or an ion pair, an electron usually has to excite the molecule first, which can take several eV more than the energy given. Only the breaks that are listed were calculated, and another, such as one within a ligand or the loss of H2 or HX, may need less.", "breaks": [{"parts": [{"species": "Ti(OMe)3", "name": "trimethoxotitanium", "spins": {"Ti(OMe)3": "doublet", "Ti(OMe)3⁺": "singlet", "Ti(OMe)3⁻": "singlet"}, "in_ωB97M-V_eV": {"adiabatic ionisation energy": 6.77, "adiabatic electron affinity": 0.06}}, {"species": "CF3", "name": "trifluoromethyl radical", "spins": {"CF3": "doublet", "CF3⁺": "singlet", "CF3⁻": "singlet"}, "in_ωB97M-V_eV": {"adiabatic ionisation energy": 8.91, "adiabatic electron affinity": 1.84}}], "thresholds": [{"bond dissociation energy at 0 K": "Ti(CF3)(OMe)3 → Ti(OMe)3 + CF3", "eV": {"ωB97M-V": 2.58, "PBE0-D3(BJ)": 2.47, "r²SCAN-D4": 2.66, "B2GP-PLYP-D3(BJ)": 2.7}, "agreement": "They agree on its sign, and span 0.23 eV (9% of ωB97M-V's).", "of_which_eV": {"zero-point": -0.08, "spin–orbit": 0.0}}, {"dissociative ionisation": "e⁻ + Ti(CF3)(OMe)3 → Ti(OMe)3⁺ + CF3 + 2 e⁻", "eV": {"ωB97M-V": 9.35, "PBE0-D3(BJ)": 9.1, "r²SCAN-D4": 9.06, "B2GP-PLYP-D3(BJ)": 9.13}, "agreement": "They agree on its sign, and span 0.29 eV (3% of ωB97M-V's).", "of_which_eV": {"zero-point": -0.02, "spin–orbit": 0.0}, "dissociation_energy_of_Ti(CF3)(OMe)3⁺_into_these_in_ωB97M-V_eV": 0.46}, {"dissociative ionisation": "e⁻ + Ti(CF3)(OMe)3 → Ti(OMe)3 + CF3⁺ + 2 e⁻", "eV": {"ωB97M-V": 11.49, "PBE0-D3(BJ)": 11.55, "r²SCAN-D4": 11.78, "B2GP-PLYP-D3(BJ)": 11.77}, "agreement": "They agree on its sign, and span 0.29 eV (3% of ωB97M-V's).", "of_which_eV": {"zero-point": -0.01, "spin–orbit": 0.0}, "dissociation_energy_of_Ti(CF3)(OMe)3⁺_into_these_in_ωB97M-V_eV": 2.61}, {"dissociative attachment": "e⁻ + Ti(CF3)(OMe)3 → Ti(OMe)3⁻ + CF3", "eV": {"ωB97M-V": 2.52, "PBE0-D3(BJ)": 2.56, "r²SCAN-D4": 2.71, "B2GP-PLYP-D3(BJ)": 2.74}, "agreement": "They agree on its sign, and span 0.22 eV (9% of ωB97M-V's).", "of_which_eV": {"zero-point": -0.15, "spin–orbit": 0.0}, "dissociation_energy_of_Ti(CF3)(OMe)3⁻_into_these_in_ωB97M-V_eV": 3.73}, {"dissociative attachment": "e⁻ + Ti(CF3)(OMe)3 → Ti(OMe)3 + CF3⁻", "eV": {"ωB97M-V": 0.75, "PBE0-D3(BJ)": 0.97, "r²SCAN-D4": 1.15, "B2GP-PLYP-D3(BJ)": 1.05}, "agreement": "They agree on its sign, and span 0.40 eV (53% of ωB97M-V's).", "of_which_eV": {"zero-point": -0.15, "spin–orbit": 0.0}, "dissociation_energy_of_Ti(CF3)(OMe)3⁻_into_these_in_ωB97M-V_eV": 1.96}, {"ion pair": "e⁻ + Ti(CF3)(OMe)3 → Ti(OMe)3⁺ + CF3⁻ + e⁻", "eV": {"ωB97M-V": 7.51, "PBE0-D3(BJ)": 7.6, "r²SCAN-D4": 7.56, "B2GP-PLYP-D3(BJ)": 7.47}, "agreement": "They agree on its sign, and span 0.13 eV (2% of ωB97M-V's).", "of_which_eV": {"zero-point": -0.1, "spin–orbit": 0.0}}]}, {"parts": [{"species": "Ti(CF3)(OMe)2", "name": "dimethoxo(trifluoromethyl)titanium", "spins": {"Ti(CF3)(OMe)2": "doublet", "Ti(CF3)(OMe)2⁺": "singlet", "Ti(CF3)(OMe)2⁻": "singlet"}, "in_ωB97M-V_eV": {"adiabatic ionisation energy, to Ti(CF3)(OMe)2⁺ (rearranged)": 6.16, "adiabatic electron affinity, to Ti(CF3)(OMe)2⁻ (rearranged)": 2.42}, "notes": ["Ti(CF3)(OMe)2 has 1 further Ti–F contact at a bonding distance (2.12 Å).", "Ti(CF3)(OMe)2⁺ has 1 stretched or broken C–F bond (3.15 Å).", "Ti(CF3)(OMe)2⁻ has 1 stretched or broken C–F bond (3.15 Å)."]}, {"species": "OCH3", "name": "methoxy radical", "spins": {"OCH3": "doublet", "OCH3⁺": "singlet", "OCH3⁻": "singlet"}, "in_ωB97M-V_eV": {"adiabatic ionisation energy, to OCH3⁺ (rearranged)": 7.17, "adiabatic electron affinity": 1.46}, "notes": ["OCH3⁺ has 1 stretched or broken C–H bond (1.89 Å) and 1 new O–H contact at a bonding distance (0.98 Å).", "In the search's def2-SVP, the lowest form with the neutral's bonds is a triplet 3.5 eV higher, which may not be a minimum."]}], "thresholds": [{"bond dissociation energy at 0 K": "Ti(CF3)(OMe)3 → Ti(CF3)(OMe)2 + OCH3", "eV": {"ωB97M-V": 3.95, "PBE0-D3(BJ)": 4.02, "r²SCAN-D4": 4.2, "B2GP-PLYP-D3(BJ)": 4.32}, "agreement": "They agree on its sign, and span 0.37 eV (9% of ωB97M-V's).", "of_which_eV": {"zero-point": -0.19, "spin–orbit": 0.0}}, {"dissociative ionisation": "e⁻ + Ti(CF3)(OMe)3 → Ti(CF3)(OMe)2⁺ (rearranged) + OCH3 + 2 e⁻", "eV": {"ωB97M-V": 10.11, "PBE0-D3(BJ)": 10.11, "r²SCAN-D4": 10.02, "B2GP-PLYP-D3(BJ)": 10.11}, "agreement": "They agree on its sign, and span 0.09 eV (1% of ωB97M-V's).", "of_which_eV": {"zero-point": -0.15, "spin–orbit": 0.0}, "dissociation_energy_of_Ti(CF3)(OMe)3⁺_into_these_in_ωB97M-V_eV": 1.22}, {"dissociative ionisation": "e⁻ + Ti(CF3)(OMe)3 → Ti(CF3)(OMe)2 + OCH3⁺ (rearranged) + 2 e⁻", "eV": {"ωB97M-V": 11.13, "PBE0-D3(BJ)": 11.38, "r²SCAN-D4": 11.64, "B2GP-PLYP-D3(BJ)": 11.49}, "agreement": "They agree on its sign, and span 0.51 eV (5% of ωB97M-V's).", "of_which_eV": {"zero-point": -0.07, "spin–orbit": 0.0}, "dissociation_energy_of_Ti(CF3)(OMe)3⁺_into_these_in_ωB97M-V_eV": 2.24}, {"dissociative attachment": "e⁻ + Ti(CF3)(OMe)3 → Ti(CF3)(OMe)2⁻ (rearranged) + OCH3", "eV": {"ωB97M-V": 1.53, "PBE0-D3(BJ)": 1.52, "r²SCAN-D4": 1.49, "B2GP-PLYP-D3(BJ)": 2.0}, "agreement": "They agree on its sign, and span 0.51 eV (33% of ωB97M-V's).", "of_which_eV": {"zero-point": -0.28, "spin–orbit": 0.0}, "dissociation_energy_of_Ti(CF3)(OMe)3⁻_into_these_in_ωB97M-V_eV": 2.74}, {"dissociative attachment": "e⁻ + Ti(CF3)(OMe)3 → Ti(CF3)(OMe)2 + OCH3⁻", "eV": {"ωB97M-V": 2.49, "PBE0-D3(BJ)": 2.64, "r²SCAN-D4": 2.81, "B2GP-PLYP-D3(BJ)": 2.82}, "agreement": "They agree on its sign, and span 0.33 eV (13% of ωB97M-V's).", "of_which_eV": {"zero-point": -0.22, "spin–orbit": 0.0}, "dissociation_energy_of_Ti(CF3)(OMe)3⁻_into_these_in_ωB97M-V_eV": 3.7}, {"ion pair": "e⁻ + Ti(CF3)(OMe)3 → Ti(CF3)(OMe)2⁺ (rearranged) + OCH3⁻ + e⁻", "eV": {"ωB97M-V": 8.65, "PBE0-D3(BJ)": 8.73, "r²SCAN-D4": 8.64, "B2GP-PLYP-D3(BJ)": 8.61}, "agreement": "They agree on its sign, and span 0.12 eV (1% of ωB97M-V's).", "of_which_eV": {"zero-point": -0.18, "spin–orbit": 0.0}}]}], "notes": ["In ωB97M-V the lowest dissociative ionisation here is e⁻ + Ti(CF3)(OMe)3 → Ti(OMe)3⁺ + CF3 + 2 e⁻, at 9.35 eV. It's the lowest in the other methods too.", "In ωB97M-V the lowest dissociative attachment here is e⁻ + Ti(CF3)(OMe)3 → Ti(OMe)3 + CF3⁻, at 0.75 eV. It's the lowest in the other methods too."]}, "structures": [{"species": "Ti(CF3)(OMe)3", "spin": "singlet", "in_ωB97X-D3(BJ)": {"parts": [{"part": "Ti", "count": 1, "Hirshfeld_charge_e": 0.6}, {"part": "CF3", "count": 1, "distances_Å": {"Ti–C": 2.15}, "Hirshfeld_charge_e": -0.25}, {"part": "OMe", "count": 3, "distances_Å": {"Ti–O": 1.768}, "Hirshfeld_charge_e": -0.12}], "angles_degrees": {"C–Ti–O": [103], "O–Ti–O": [115]}, "zero_point_energy_eV": 3.8, "atoms_Å": "Ti 0.000 0.000 0.000; F 1.577 2.020 1.491; C 1.068 0.771 1.699; F 0.284 0.863 2.813; F 2.130 -0.012 2.053; C -0.259 -2.997 0.616; O -0.484 -1.610 0.545; H -1.183 -3.539 0.355; H 0.543 -3.300 -0.079; H 0.037 -3.271 1.641; C 1.782 0.648 -2.411; O 1.214 0.021 -1.286; H 1.862 -0.074 -3.240; H 2.791 1.012 -2.159; H 1.166 1.503 -2.737; C -2.666 1.523 0.004; O -1.326 1.152 -0.206; H -3.239 0.692 0.450; H -2.706 2.389 0.685; H -3.131 1.805 -0.955"}}, {"species": "Ti(CF3)(OMe)3⁺", "spin": "doublet", "⟨S²⟩_in_ωB97M-V": 0.75, "starts_relaxed": {"by the learned potential": 32, "by DFT": 2}, "in_ωB97X-D3(BJ)": {"parts": [{"part": "Ti", "count": 1, "Hirshfeld_charge_e": 0.73, "Hirshfeld_spin": 0.18}, {"part": "CF3", "count": 1, "distances_Å": {"Ti–C": 2.563}, "Hirshfeld_charge_e": 0.32, "Hirshfeld_spin": 0.82}, {"part": "OMe", "count": 3, "distances_Å": {"Ti–O": 1.732}, "Hirshfeld_charge_e": -0.02, "Hirshfeld_spin": 0.0}], "angles_degrees": {"C–Ti–O": [98, 99, 100], "O–Ti–O": [118]}, "zero_point_energy_eV": 3.818, "atoms_Å": "Ti 0.000 0.000 0.000; F 1.519 2.155 1.753; C 1.287 0.899 2.026; F 0.479 0.720 3.036; F 2.364 0.163 2.074; C -0.182 -3.041 0.762; O -0.170 -1.635 0.546; H -1.180 -3.431 0.515; H 0.579 -3.518 0.128; H 0.037 -3.234 1.822; C 1.967 0.695 -2.350; O 1.186 0.322 -1.220; H 2.067 -0.174 -3.017; H 2.962 1.006 -2.000; H 1.478 1.526 -2.877; C -2.684 1.627 0.112; O -1.397 1.021 0.062; H -3.403 0.928 0.562; H -2.617 2.541 0.719; H -2.995 1.887 -0.910"}}, {"species": "Ti(CF3)(OMe)3⁻", "spin": "doublet", "⟨S²⟩_in_ωB97M-V": 0.75, "starts_relaxed": {"by the learned potential": 32, "by DFT": 3}, "in_ωB97X-D3(BJ)": {"parts": [{"part": "Ti", "count": 1, "Hirshfeld_charge_e": 0.46, "Hirshfeld_spin": 0.89}, {"part": "CF3", "count": 1, "distances_Å": {"Ti–C": 2.231}, "Hirshfeld_charge_e": -0.44, "Hirshfeld_spin": 0.04}, {"part": "OMe", "count": 1, "distances_Å": {"Ti–O": 1.908}, "Hirshfeld_charge_e": -0.37, "Hirshfeld_spin": 0.05}, {"part": "OMe", "count": 2, "distances_Å": {"Ti–O": 1.879}, "Hirshfeld_charge_e": -0.32, "Hirshfeld_spin": 0.01}], "angles_degrees": {"C–Ti–O": [103, 105], "O–Ti–O": [109, 110, 122]}, "zero_point_energy_eV": 3.682, "atoms_Å": "Ti 0.000 0.000 0.000; F 1.581 2.343 1.341; C 1.453 0.962 1.393; F 1.191 0.720 2.739; F 2.765 0.520 1.237; C 0.910 -2.541 1.378; O 0.156 -1.851 0.436; H 0.275 -2.932 2.203; H 1.418 -3.419 0.922; H 1.697 -1.915 1.845; C 1.878 -0.151 -2.289; O 0.691 0.306 -1.720; H 2.683 0.608 -2.219; H 1.737 -0.385 -3.365; H 2.253 -1.074 -1.800; C -2.358 0.411 1.738; O -1.691 0.625 0.533; H -3.434 0.203 1.564; H -1.945 -0.450 2.304; H -2.295 1.298 2.400"}}], "notes_on_the_results": {"doubts": ["In ωB97M-V, Ti(CF3)(OMe)2⁻ is a mixture of spins (⟨S²⟩ is 0.38, against 0.00 for a pure singlet), and no energy is corrected for that."]}, "run_times": ["ωB97X-D3(BJ) relaxations of a neutral species, with its vibrations, and its single points in four functionals and with spin–orbit coupling, and its ions at that structure, its Hartree–Fock orbitals and its dipole in small fields, in PySCF (20 atoms): 1,541 s on 16 vCPUs (AMD EPYC).", "search over the ions' shapes, conformers and spins, with the learned potential OrbMol-v2, 5 runs (4 to 20 atoms): 17 to 136 s each on 4 vCPUs (AMD EPYC).", "ωB97X-D3(BJ) relaxations of a cation, with its vibrations, and its single points in four functionals and with spin–orbit coupling, in PySCF (20 atoms): 914 s on 16 vCPUs (AMD EPYC).", "ωB97X-D3(BJ) relaxations of an anion, with its vibrations, and its single points in four functionals and with spin–orbit coupling, in PySCF (20 atoms): 2,778 s on 16 vCPUs (Intel Xeon).", "ωB97X-D3(BJ) relaxations of a neutral species, with its vibrations, and its single points in four functionals and with spin–orbit coupling, and its ions at that structure, its Hartree–Fock orbitals and its dipole in small fields, in PySCF, 2 runs (15 to 16 atoms): 1,317 to 1,446 s each on 8 vCPUs (AMD EPYC).", "ωB97X-D3(BJ) relaxations of a cation, with its vibrations, and its single points in four functionals and with spin–orbit coupling, in PySCF, 2 runs (15 to 16 atoms): 727 to 900 s each on 8 vCPUs (AMD EPYC, Intel Xeon).", "ωB97X-D3(BJ) relaxations of an anion, with its vibrations, and its single points in four functionals and with spin–orbit coupling, in PySCF, 2 runs (15 to 16 atoms): 1,359 to 3,780 s each on 8 vCPUs (AMD EPYC).", "ωB97X-D3(BJ) relaxations of a neutral species, with its vibrations, and its single points in four functionals and with spin–orbit coupling, and its ions at that structure, its Hartree–Fock orbitals and its dipole in small fields, in PySCF, 2 runs (4 to 5 atoms): 64 to 141 s each on 4 vCPUs (AMD EPYC).", "ωB97X-D3(BJ) relaxations of a cation, with its vibrations, and its single points in four functionals and with spin–orbit coupling, in PySCF, 2 runs (4 to 5 atoms): 71 to 104 s each on 4 vCPUs (AMD EPYC).", "ωB97X-D3(BJ) relaxations of an anion, with its vibrations, and its single points in four functionals and with spin–orbit coupling, in PySCF, 2 runs (4 to 5 atoms): 70 to 121 s each on 4 vCPUs (AMD EPYC)."]}